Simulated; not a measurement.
{"formula": "C14H10N4O6Zn", "space_group": "P-1", "property": "band gap under pressure", "method": {"name": "r²SCAN+rVV10, from cells of slightly less and more volume with the shape and atoms relaxed, at 0 K", "program": "dft", "known_error": "In our tests of r²SCAN on nine mostly stiff crystals without moments, the gap's dE/d ln V was on average 1.0 eV from the measured one and its dE/dP 7 meV per GPa, though a soft crystal's error per GPa can be many times that."}, "notes": ["Its molecules, chains or layers are only weakly bound to one another, so the modulus, and any slope per GPa, is rough.", "The remaining notes are on the crystal's structure and ground state.", "In a crystal of molecules, the gap in r²SCAN+rVV10 was typically 35 to 45% narrower than by G₀W₀ in our tests."], "caution": "Some of these results are doubtful; see the notes after them.", "values": {"gap_slope_with_pressure_meV_per_GPa": -58.1, "gap_slope_with_log_volume_eV": 0.75, "least_direct_gap_slope_with_log_volume_eV": 0.71, "hydrostatic_bulk_modulus_GPa": 12.8}, "structure": {"cell": {"a": 4.945, "b": 6.396, "c": 12.417, "alpha": 91.75, "beta": 100.16, "gamma": 112.21}, "sites": [["Zn", "1a", 0, 0, 0], ["C", "2i", 0.0089, 0.7878, 0.2039], ["C", "2i", 0.035, 0.2814, 0.6935], ["C", "2i", 0.1592, 0.6865, 0.1337], ["C", "2i", 0.1608, 0.1753, 0.6305], ["C", "2i", 0.1826, 0.9391, 0.7773], ["C", "2i", 0.2286, 0.9965, 0.6722], ["C", "2i", 0.3422, 0.8672, 0.6119], ["O", "2i", 0.1803, 0.7571, 0.0397], ["O", "2i", 0.257, 0.5475, 0.1738], ["O", "2i", 0.4124, 0.2612, 0.0703], ["N", "2i", 0.071, 0.0479, 0.8377], ["N", "2i", 0.4289, 0.7545, 0.5651], ["H", "2i", 0.0329, 0.585, 0.3361], ["H", "2i", 0.2083, 0.2291, 0.5517], ["H", "2i", 0.2435, 0.807, 0.8132], ["H", "2i", 0.3852, 0.3952, 0.1008], ["H", "2i", 0.4302, 0.7013, 0.9728]], "relaxed_in": "r²SCAN+rVV10", "starting_structure": "a measured one from the Crystallography Open Database"}, "ground_state": {"method": "r²SCAN+rVV10", "program": "dft", "energy_above_hull_meV_per_atom": 226, "band_gap_eV": 2.73, "magnetic_order": "none"}, "notes_on_the_results": {"notes": ["With 2% less and more volume (steps of 0.02 in ln V), and the shape and atoms relaxed, the pressure changes by +0.28 and −0.23 GPa, which is a bulk modulus of 12.8 GPa. Each 1% of volume changes a by 0.22%, b by 0.26% and c by 0.30%, and the angles too.", "The r²SCAN+rVV10 gap changes by −16 meV when squeezed and by +14 meV when stretched, so dE/d ln V is 0.75 eV and dE/dP is −58.1 meV per GPa.", "The least direct gap changes by −15 meV when squeezed and by +13 meV when stretched, so its dE/d ln V is 0.71 eV and its dE/dP is −55.4 meV per GPa.", "A slope of under 1 eV in the volume is within the method's error, so even its sign is unsure.", "The remaining notes are on the crystal's structure and ground state.", "Its volume ends 6% smaller than in the measured structure from which it began. The calculation leaves out thermal and zero-point expansion."]}, "run_times": {"this_property": ["r²SCAN+rVV10 relaxation in a fixed cell, 11 runs (35 atoms, 140 k-points): from 13 s (1 step) to 2.0 min (5 steps) on 16 vCPUs, summing to 11 min.", "r²SCAN+rVV10 single point with band energies, 3 runs (35 atoms, 30 k-points): from 8 s (bands at 57 k-points) to 16 s (bands at 56 k-points) on 16 vCPUs, summing to 33 s.", "Together these used 3.1 vCPU-hours."]}}